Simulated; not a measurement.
{"formula": "C", "crystal": "diamond", "space_group": "Fd-3m", "property": "how much a point defect lowers the lattice thermal conductivity", "of": {"defect": "Te on C's site", "site": "8a (0.125, 0.125, 0.125)", "charge": -1, "unpaired_electrons": 1, "guest's_distance_from_that_site_in_r²SCAN_Å": 0.57, "masses_amu": {"Te": 127.6, "C": 12.0}, "1e20_per_cm3_as_percent_of_the_atoms": 0.056}, "series": ["Defects on C's site in diamond, at a charge of −1, as scatterers of heat", "Te on C's site in diamond, at each charge, as a scatterer of heat", "Te on C's site in different crystals, at a charge of −1, as a scatterer of heat"], "method": {"programs": "VASP 6.6.1 for the forces, phono3py 4.13 for three-phonon scattering and the Boltzmann equation, FourPhonon 1.3 for four-phonon scattering, and our own scripts for the sum over the three lowest branches, isotope scattering (by Tamura's formula), relaxations, force constants and T-matrix", "steps": ["The defect's spin and starting structure were taken from a separate search of ours in VASP, among several structures.", "It was relaxed in r²SCAN in supercells of 64 and 216 sites, and from r²SCAN's structure in HSE06 and in PBEsol in 64, each at that method's own lattice constants, in a uniform background charge, with its spin held. Since one k-point can distort a defect in the small supercell, r²SCAN relaxed it there with 4 symmetric ones, and the force that one alone then leaves was taken out of the other two methods' relaxations. Its distances and stretching constants are given for the large supercell in r²SCAN, and for the small one in the other two. ", "In each of those, force constants were calculated for the guest and its first neighbours, and for any far-moved or spin-bearing atoms and their neighbours, by moves of ±0.02 Å, with symmetry used for equivalent atoms. In r²SCAN's small supercell that was done for the nearest 20 atoms, out to about the second neighbours, and every method takes the outer ones' part from there. HSE06 and PBEsol take the change from the small supercell to the large one from r²SCAN. Further out, to about 7 Å, the change in the force constants comes from the defect's strain and the pure crystal's third-order constants.", "Each phonon's rate of scattering is the T-matrix's, which holds to all orders for one defect in an endless crystal (after Mingo and others, 2010). It's averaged over the defect's orientations, multiplied by the concentration, and added to the phonon's other rates. A rate that is given for a frequency is a weighted mean over the phonons within about 12% of it, each scaled to it as the fourth power (or within about 20% and as the square, for the pure crystal's). So near a sharp resonance it can be far from the rate at that very frequency. Mass and bonds interfere, so their separate parts don't add up to the whole. A resonance here is a frequency at which one scattering channel's phase shift rises through an odd multiple of π/2, where that channel scatters as strongly as it can. It may be sharp or very broad, and is counted only if the shift goes on by at least 0.1π before it falls back. The shifts are found with the crystal's spectrum smoothed over about 0.2% of its highest frequency, so a resonance that needs a sharper feature of that spectrum, such as a flat band's edge, isn't counted. In 200 tests on coarser grids of frequencies and wavevectors, 96% gave the same result within 3%. In the others the lowest resonance moved by up to 60%, or was found on only one grid.", "The pure crystal was relaxed in each method, at 0 K and with no thermal expansion. HSE06's was relaxed in r²SCAN with the hybrid's change in the forces and stress added, as found in a supercell of 64 atoms.", "Its harmonic force constants come from moving each atom by ±0.02 Å, in r²SCAN in a supercell of 216 atoms. HSE06's and PBEsol's are those, plus the method's own difference from r²SCAN in 64 atoms. Each supercell has one k-point, away from Γ, and a cutoff of 420 eV.", "Its third- and fourth-order constants were fitted to the forces in small, randomly shaken supercells, in r²SCAN and in PBEsol. HSE06 has no fit of its own. It takes r²SCAN's, with the third order multiplied by 1.06, the ratio of the two methods' cubic forces in one shaken supercell.", "The conductivity is the lattice's alone, with three-phonon, four-phonon and natural isotope scattering, and is a mean over directions unless one is named. Relaxation times were summed over a mesh of 29,791 wavevectors, except in the three lowest branches, which our own script summed over 6,000 distinct ones that crowd towards Γ. There the three- and four-phonon rates are interpolated, with the three-phonon ones near Γ calculated on meshes two and four times as fine. For longer waves than were calculated, both are taken to fall as the square of the frequency. What the full solution of the Boltzmann equation adds to the relaxation times' result was taken from a mesh of 9,261 wavevectors, and the tunnelling between branches was added."], "known_error": "This method missed our pass mark against measurements at 300 K. For 11 impurities that give few free carriers, r²SCAN's added thermal resistivity is typically off by a factor of 1.6, either way, where the mark was 1.5. The worst three are off by 2.5 to 3, and the conductivity itself typically by 22%. Of 21 pairs of their samples that differ clearly, 15 are in the right order. A twelfth impurity gave no result. It's much worse for dopants that give free carriers. For five in Si, 3C-SiC and GaN, the measured added resistivity is typically four times r²SCAN's, and can be far more, probably because the carriers' own scattering is left out. So these values aren't those of a crystal with that many free carriers. The change in the force constants is cut off beyond the nearest atoms, in every method alike. Against r²SCAN's own forces for a frozen sound wave, on ten dopants, that put the bonds' part of the scattering off by about 10% in the middle of the acoustic band, and by a typical factor of 1.5 (2.7 at worst) at the lowest frequencies tested, either way. Against published calculations of 12 defects, r²SCAN's added resistivity is within 40% for nine. For three shallow dopants it's about two to four times smaller than theirs, which we haven't explained."}, "results": {"r²SCAN": {"mean_conductivity_at_300_K_without_free_carriers_W_per_m_K": {"pure": 2250, "1e17 per cm³": 2210, "1e18 per cm³": 1950, "1e19 per cm³": 1100, "1e20 per cm³": 315, "1e21 per cm³": 85.0}, "defects_per_cm3_that_lower_it_by": {"a tenth": 6.8e+17, "half": 9.3e+18}, "with_1e20_defects_per_cm3": {"fall_at_300_K_percent": 86, "added_thermal_resistivity_at_300_K_m_K_per_kW": 2.7, "conductivity_at_300_K_with_part_of_the_scattering_W_per_m_K": {"the change of mass alone": 508, "the change of the bonds alone": 611}, "other_conductivities_W_per_m_K": {"at 200 K": {"pure": 4770, "with_defects": 465}, "at 400 K": {"pure": 1540, "with_defects": 291}, "at 600 K": {"pure": 964, "with_defects": 276}, "with boundaries that limit free paths to 20 nm, at 300 K": {"pure": 77.9, "with_defects": 53.9}, "with boundaries that limit free paths to 100 nm, at 300 K": {"pure": 314, "with_defects": 118}, "with boundaries that limit free paths to 1000 nm, at 300 K": {"pure": 1220, "with_defects": 180}}, "below_which_half_of_the_heat_is_carried_by_relaxation_times_at_300_K": {"frequency_THz": {"pure": 14}, "free_path_nm": {"pure": 500}}, "mean_scattering_rates_of_phonons_at_300_K_per_ns": {"4 THz": {"by_the_defects": 12, "by_their_mass_alone": 7.7, "by_their_bonds_alone": 0.43, "in_the_pure_crystal": 4.3}, "6 THz": {"by_the_defects": 350, "by_their_mass_alone": 170, "by_their_bonds_alone": 2.5, "in_the_pure_crystal": 8.7}, "8 THz": {"by_the_defects": 610, "by_their_mass_alone": 810, "by_their_bonds_alone": 11, "in_the_pure_crystal": 13}, "12 THz": {"by_the_defects": 170, "by_their_mass_alone": 98, "by_their_bonds_alone": 190, "in_the_pure_crystal": 19}, "16 THz": {"by_the_defects": 210, "by_their_mass_alone": 59, "by_their_bonds_alone": 180, "in_the_pure_crystal": 21}, "24 THz": {"by_the_defects": 200, "by_their_mass_alone": 76, "by_their_bonds_alone": 180, "in_the_pure_crystal": 40}}}, "lowest_resonance": {"frequency_THz": 5.5}, "the_guest's_neighbours": [{"to": "1 C", "distance_Å": 2.0, "stretching_constant_eV_per_Å2": 19.2}, {"to": "1 C", "distance_Å": 2.01, "stretching_constant_eV_per_Å2": 16.7}, {"to": "2 C", "distance_Å": 2.03, "stretching_constant_eV_per_Å2": 16.4}, {"to": "2 C", "distance_Å": 2.17, "stretching_constant_eV_per_Å2": 8.0}, {"to": "1 C", "distance_Å": 2.29, "stretching_constant_eV_per_Å2": 10.6}], "C's_neighbours_in_the_pure_crystal": [{"to": "4 C", "distance_Å": 1.54, "stretching_constant_eV_per_Å2": 13.8}], "principal_stiffnesses_against_moving_that_atom_alone_eV_per_Å2": {"Te": [34.2, 46.0, 58.3], "C in the pure crystal": [46.2, 46.2, 46.2]}}, "HSE06": {"mean_conductivity_at_300_K_without_free_carriers_W_per_m_K": {"pure": 2510, "1e17 per cm³": 2460, "1e18 per cm³": 2150, "1e19 per cm³": 1190, "1e20 per cm³": 340, "1e21 per cm³": 91.2}, "defects_per_cm3_that_lower_it_by": {"a tenth": 6.1e+17, "half": 8.7e+18}, "with_1e20_defects_per_cm3": {"fall_at_300_K_percent": 86, "added_thermal_resistivity_at_300_K_m_K_per_kW": 2.5, "conductivity_at_300_K_with_part_of_the_scattering_W_per_m_K": {"the change of mass alone": 539, "the change of the bonds alone": 680}, "other_conductivities_W_per_m_K": {"at 200 K": {"pure": 5440, "with_defects": 503}, "at 400 K": {"pure": 1700, "with_defects": 313}, "at 600 K": {"pure": 1060, "with_defects": 299}, "with boundaries that limit free paths to 20 nm, at 300 K": {"pure": 79.3, "with_defects": 55.2}, "with boundaries that limit free paths to 100 nm, at 300 K": {"pure": 323, "with_defects": 122}, "with boundaries that limit free paths to 1000 nm, at 300 K": {"pure": 1300, "with_defects": 188}}, "below_which_half_of_the_heat_is_carried_by_relaxation_times_at_300_K": {"frequency_THz": {"pure": 14}, "free_path_nm": {"pure": 580}}, "mean_scattering_rates_of_phonons_at_300_K_per_ns": {"4 THz": {"by_the_defects": 11, "by_their_mass_alone": 7.1, "by_their_bonds_alone": 0.44, "in_the_pure_crystal": 3.3}, "6 THz": {"by_the_defects": 340, "by_their_mass_alone": 140, "by_their_bonds_alone": 2.6, "in_the_pure_crystal": 6.9}, "8 THz": {"by_the_defects": 630, "by_their_mass_alone": 890, "by_their_bonds_alone": 11, "in_the_pure_crystal": 11}, "12 THz": {"by_the_defects": 160, "by_their_mass_alone": 100, "by_their_bonds_alone": 190, "in_the_pure_crystal": 17}, "16 THz": {"by_the_defects": 210, "by_their_mass_alone": 60, "by_their_bonds_alone": 170, "in_the_pure_crystal": 19}, "24 THz": {"by_the_defects": 200, "by_their_mass_alone": 75, "by_their_bonds_alone": 180, "in_the_pure_crystal": 38}}}, "lowest_resonance": {"frequency_THz": 5.5}, "the_guest's_neighbours": [{"to": "1 C", "distance_Å": 1.97, "stretching_constant_eV_per_Å2": 21.4}, {"to": "1 C", "distance_Å": 1.99, "stretching_constant_eV_per_Å2": 18.5}, {"to": "2 C", "distance_Å": 2.01, "stretching_constant_eV_per_Å2": 18.0}, {"to": "2 C", "distance_Å": 2.14, "stretching_constant_eV_per_Å2": 9.3}, {"to": "1 C", "distance_Å": 2.26, "stretching_constant_eV_per_Å2": 11.3}], "C's_neighbours_in_the_pure_crystal": [{"to": "4 C", "distance_Å": 1.53, "stretching_constant_eV_per_Å2": 15.6}], "principal_stiffnesses_against_moving_that_atom_alone_eV_per_Å2": {"Te": [35.6, 47.0, 59.8], "C in the pure crystal": [48.9, 48.9, 48.9]}}, "PBEsol": {"mean_conductivity_at_300_K_without_free_carriers_W_per_m_K": {"pure": 2220, "1e17 per cm³": 2180, "1e18 per cm³": 1910, "1e19 per cm³": 1070, "1e20 per cm³": 305, "1e21 per cm³": 81.9}, "defects_per_cm3_that_lower_it_by": {"a tenth": 6.5e+17, "half": 9.1e+18}, "with_1e20_defects_per_cm3": {"fall_at_300_K_percent": 86, "added_thermal_resistivity_at_300_K_m_K_per_kW": 2.8, "conductivity_at_300_K_with_part_of_the_scattering_W_per_m_K": {"the change of mass alone": 507, "the change of the bonds alone": 562}, "other_conductivities_W_per_m_K": {"at 200 K": {"pure": 4770, "with_defects": 453}, "at 400 K": {"pure": 1510, "with_defects": 283}, "at 600 K": {"pure": 934, "with_defects": 270}, "with boundaries that limit free paths to 20 nm, at 300 K": {"pure": 79.5, "with_defects": 54.7}, "with boundaries that limit free paths to 100 nm, at 300 K": {"pure": 319, "with_defects": 118}, "with boundaries that limit free paths to 1000 nm, at 300 K": {"pure": 1210, "with_defects": 176}}, "below_which_half_of_the_heat_is_carried_by_relaxation_times_at_300_K": {"frequency_THz": {"pure": 14}, "free_path_nm": {"pure": 490}}, "mean_scattering_rates_of_phonons_at_300_K_per_ns": {"4 THz": {"by_the_defects": 16, "by_their_mass_alone": 8.4, "by_their_bonds_alone": 0.66, "in_the_pure_crystal": 4.1}, "6 THz": {"by_the_defects": 220, "by_their_mass_alone": 210, "by_their_bonds_alone": 4.3, "in_the_pure_crystal": 8.2}, "8 THz": {"by_the_defects": 480, "by_their_mass_alone": 690, "by_their_bonds_alone": 26, "in_the_pure_crystal": 13}, "12 THz": {"by_the_defects": 160, "by_their_mass_alone": 92, "by_their_bonds_alone": 120, "in_the_pure_crystal": 19}, "16 THz": {"by_the_defects": 220, "by_their_mass_alone": 58, "by_their_bonds_alone": 180, "in_the_pure_crystal": 22}, "24 THz": {"by_the_defects": 200, "by_their_mass_alone": 80, "by_their_bonds_alone": 170, "in_the_pure_crystal": 42}}}, "lowest_resonance": {"frequency_THz": 5.2}, "the_guest's_neighbours": [{"to": "1 C", "distance_Å": 1.98, "stretching_constant_eV_per_Å2": 20.3}, {"to": "1 C", "distance_Å": 2.01, "stretching_constant_eV_per_Å2": 15.8}, {"to": "2 C", "distance_Å": 2.01, "stretching_constant_eV_per_Å2": 17.4}, {"to": "2 C", "distance_Å": 2.17, "stretching_constant_eV_per_Å2": 7.8}, {"to": "1 C", "distance_Å": 2.29, "stretching_constant_eV_per_Å2": 12.2}], "C's_neighbours_in_the_pure_crystal": [{"to": "4 C", "distance_Å": 1.54, "stretching_constant_eV_per_Å2": 14.2}], "principal_stiffnesses_against_moving_that_atom_alone_eV_per_Å2": {"Te": [34.3, 43.4, 55.1], "C in the pure crystal": [45.1, 45.1, 45.1]}}}, "agreement": "At 300 K, 1e20 of these defects per cm³ lower the mean conductivity by 86% in r²SCAN, 86% in HSE06 and 86% in PBEsol. So the methods agree closely on the added resistivity, whose largest value is 1.11 times the smallest. Beside that of the C that it replaces, the guest's mean stiffness is the same in r²SCAN, 3% lower in HSE06 and 2% lower in PBEsol. In every method the changes of mass and of the bonds scatter about equally. The lowest resonance is at 5.5 THz in r²SCAN, 5.5 THz in HSE06 and 5.2 THz in PBEsol.", "structure": {"host": {"cell_in_Å": {"r²SCAN": {"a": 3.561}, "HSE06": {"a": 3.543}, "PBEsol": {"a": 3.555}}, "sites_in_r²SCAN": [["C", "8a", 0.125, 0.125, 0.125]], "origin_choice": 2, "starting_structure": "a measured one from the Crystallography Open Database"}, "the_guest's_place_in_r²SCAN_as_fractions_of_the_cell": [0.035, 0.029, 0.034], "nearby_atoms_in_r²SCAN_in_Å_from_the_guest_with_x_along_a_and_y_in_the_plane_of_a_and_b": [["Te", 0.0, 0.0, 0.0], ["C", 1.33, -0.68, 1.33], ["C", -1.3, 0.79, -1.3], ["C", 1.34, 1.36, -0.69], ["C", -0.69, 1.36, 1.34], ["C", 0.42, -1.48, -1.53], ["C", -1.53, -1.47, 0.41], ["C", -1.59, -0.46, -1.58], ["C", 0.34, -1.49, 2.16], ["C", 2.16, -1.49, 0.34], ["C", -1.51, 0.37, 2.16], ["C", 2.16, 0.37, -1.51], ["C", 1.25, -2.36, -0.59], ["C", 0.41, 2.25, -1.5], ["C", -1.5, 2.25, 0.41], ["C", -0.59, -2.36, 1.25], ["C", 1.25, -0.55, -2.39], ["C", -2.39, -0.55, 1.25]]}, "notes": {"on all the methods": ["These values are for this defect alone, spread at random, with no clusters or precipitates. The higher concentrations may be far more than the crystal can dissolve.", "A charged defect comes with free carriers or with other defects that balance its charge, and their own scattering is left out, as is any heat that carriers conduct. For a shallow dopant, the free carriers can scatter more than the dopant does.", "Scattering by the defect's spin, or by its hopping between equivalent distortions, is left out.", "In r²SCAN the guest has moved 0.6 Å off the site of the C that it replaces, so it isn't a plain substitution.", "Spin–orbit coupling is left out.", "In r²SCAN, the added resistivity at 1e20 per cm³ changes by 1.5% without the finest mesh of wavevectors, by relaxation times, and by 0.19% if the second neighbours' own force constants come from the strain alone.", "In the small supercell, one k-point leaves a force of up to 0.22 eV/Å in r²SCAN on the structure that was relaxed with several. So the defect feels its periodic images strongly there, and the other methods' differences from r²SCAN are less sure.", "The pure crystal's own force constants and scattering rates were calculated once beforehand, in 65 core-hours, which the runs below leave out.", "VASP prints its BRMIX warning once in a charged cell's first, rough run, since that starts from neutral atoms' density. That one is harmless."]}, "run_times": ["r²SCAN relaxation in VASP, 2 runs (64 to 216 atoms): 487 to 743 s each on 32 vCPUs (AMD EPYC, Intel Xeon).", "r²SCAN relaxation in VASP (64 atoms): 44 s on 16 vCPUs (Intel Xeon).", "r²SCAN force constants in VASP, 2 runs (64 atoms): 159 to 1,951 s each on 16 vCPUs (AMD EPYC, Intel Xeon).", "the change in the force constants, and the supercell's stability, 8 runs: 1 to 2 s each on 4 vCPUs (AMD EPYC, Intel Xeon).", "r²SCAN force constants in VASP, 8 runs (216 atoms): 754 to 1,576 s each on 32 vCPUs (AMD EPYC, Intel Xeon).", "the T-matrix, and the Boltzmann equation in phono3py, 3 runs: 274 to 329 s each on 16 vCPUs (Intel Xeon).", "the scattering's phase shifts, for any resonances, 3 runs: 75 to 82 s each on 16 vCPUs (AMD EPYC, Intel Xeon).", "HSE06 relaxation in VASP (64 atoms): 470 s on 16 vCPUs (Intel Xeon).", "HSE06 single point, with the orbitals' phases, in VASP (64 atoms): 138 s on 16 vCPUs (Intel Xeon).", "HSE06 force constants in VASP, 2 runs (64 atoms): 1,107 to 2,446 s each on 16 vCPUs (AMD EPYC, Intel Xeon).", "PBEsol relaxation in VASP (64 atoms): 75 s on 16 vCPUs (AMD EPYC).", "PBEsol force constants in VASP (64 atoms): 619 s on 16 vCPUs (Intel Xeon)."]}